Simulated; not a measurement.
{"formula": "HfPd12In3", "space_group": "P4/mmm", "property": "relaxed structure and formation energy", "method": {"name": "r²SCAN", "program": "dft", "known_error": "On alloys and other crystals with few anions or none in our tests, it missed measured formation enthalpies by 0.05 eV per atom and volumes by 1.5% on average. Its competing phases and elements may have used any of our builds. Put on one zero, their energies agreed within 0.13 meV per atom in nine of ten, but about one magnetic run in fifty ended in another state."}, "notes": ["A learned potential took the relaxation's first steps, and DFT finished it. No distortion of lower symmetry was looked for, except any that an order of spins or orbitals brings, so the crystal may be unstable against one.", "The values with spin–orbit coupling rest on a further run, with no atom moved. All the others leave it out.", "The hull is built from a list of measured and predicted phases of these elements, in the same method. Most of those were relaxed by a learned potential and then loosely by DFT, which in a few left the potential's cell as it was.", "In our tests the cohesive energies of 22 transition metals missed by 0.4 eV per atom on average, and a compound carries its elements' errors in proportion.", "The states at the Fermi level are averaged over about 0.1 eV.", "A label such as Pd1 counts that element's sites, in the structure's order.", "The formation energy is relative to hcp Hf, fcc Pd (ferromagnetic in r²SCAN, unlike the real metal; the moments lower that metal by about 10 meV per Pd atom) and tetragonal In.", "Our list of phases has no other structure of this formula, so none was compared."], "values": {"formation_energy_eV_per_atom": -0.594, "energy_above_hull_meV_per_atom": 17, "cohesive_energy_eV_per_atom": 4.52, "band_gap_eV": 0.0, "states_at_fermi_level_per_eV_per_atom": 0.56, "unenhanced_sommerfeld_coefficient_mJ_per_K2_per_mol_of_atoms": 1.33, "density_g_per_cm3": 11.71, "volume_Å3_per_atom": 15.95, "magnetic_order": "none", "formation_energy_with_spin_orbit_eV_per_atom": -0.592, "band_gap_with_spin_orbit_eV": 0.0, "states_at_fermi_level_with_spin_orbit_per_eV_per_atom": 0.56, "dimensions_of_bonding": 3, "is_polar": false, "nearest_neighbours_Å": {"Hf–Pd": 2.79, "Pd–Pd": 2.79, "Pd–In": 2.81}, "neighbours": {"Hf": "12 Pd (8 at 2.79 and 4 at 2.82 Å) [cuboctahedron]", "Pd1": "8 Pd at 2.79 Å and 4 Hf at 2.82 Å [cuboctahedron]", "Pd2, Pd3 and Pd5": "4 In at 2.81 to 2.83 Å and 8 Pd at 2.82 to 2.85 Å [cuboctahedron]", "Pd4": "2 Hf at 2.79 Å, 8 Pd (2 at 2.79, 4 at 2.82 and 2 at 2.83 Å) and 2 In at 2.88 Å [cuboctahedron]", "In1 and In2": "12 Pd at 2.81 to 2.88 Å [cuboctahedron]"}, "shortest_distances_of_other_pairs_Å": {"Hf–Hf": 3.99, "In–In": 3.99}, "lowest_mixture_of_other_formulas": [{"formula": "Pd3In", "space_group": "I4/mmm", "share_of_atoms": 0.5, "formation_energy_eV_per_atom": -0.503, "structure_is_from": "the Materials Project"}, {"formula": "HfPd6In", "space_group": "P4/mmm", "share_of_atoms": 0.5, "formation_energy_eV_per_atom": -0.72, "structure_is_from": "Alexandria"}], "energy_above_that_mixture_meV_per_atom": 17}, "structure": {"cell": {"a": 3.989, "c": 16.036}, "sites": [["Hf", "1a", 0, 0, 0], ["Pd", "1c", 0.5, 0.5, 0], ["Pd", "1d", 0.5, 0.5, 0.5], ["Pd", "2h", 0.5, 0.5, 0.2474], ["Pd", "4i", 0, 0.5, 0.1219], ["Pd", "4i", 0, 0.5, 0.3745], ["In", "1b", 0, 0, 0.5], ["In", "2g", 0, 0, 0.2511]], "relaxed_in": "r²SCAN", "before_relaxation": {"source": "a calculated one from the Alexandria database", "space_group": "P4/mmm", "cell": {"a": 4.03, "c": 16.152}, "sites": [["Hf", "1a", 0, 0, 0], ["Pd", "1c", 0.5, 0.5, 0], ["Pd", "1d", 0.5, 0.5, 0.5], ["Pd", "2h", 0.5, 0.5, 0.2475], ["Pd", "4i", 0, 0.5, 0.1215], ["Pd", "4i", 0, 0.5, 0.3744], ["In", "1b", 0, 0, 0.5], ["In", "2g", 0, 0, 0.2506]]}}, "notes_on_the_results": {"notes": ["The relaxed crystal is itself among the listed phases, one from Alexandria.", "No lower state came from starting with parallel spins."]}, "run_times": {"relaxation_and_ground_state": ["The learned potential PET-MAD, first guess at the structure, which DFT may not use (16 atoms): 10 s on 4 vCPUs (Intel Xeon).", "r²SCAN single point, 5 runs (16 atoms): from 15 s (243 k-points, light settings) to 33 s (864 k-points) on 4 vCPUs, summing to 2.1 min.", "r²SCAN relaxation (16 atoms, 196 k-points, 4 steps): 37 s on 4 vCPUs (Intel Xeon 6975P-C).", "r²SCAN single point with band energies (16 atoms, 196 k-points, bands at 111 k-points): 32 s on 4 vCPUs (AMD EPYC 9R45).", "r²SCAN single point with density of states (16 atoms, 98 k-points, 784-point k-mesh for the density of states): 54 s on 4 vCPUs (Intel Xeon Platinum 8259CL).", "r²SCAN+SOC single point with density of states (16 atoms, 98 k-points, 784-point k-mesh for the density of states): 4.8 min on 4 vCPUs (Intel Xeon Platinum 8375C).", "Together these used 37 vCPU-minutes."]}}